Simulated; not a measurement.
{"formula": "MgAg3Ga3", "space_group": "R-3", "property": "orbital make-up of the electronic states", "method": {"name": "r²SCAN, with Löwdin's projections of the states", "program": "our DFT code", "known_error": "In our tests on 61 crystals, our DFT code and VASP agreed within 0.05 eV on a centre and 1 point on a share nine times in ten, but another choice of orbitals often changes a share by 10 to 60% of itself, and typically moves a centre by 0.1 eV, or by 0.3 for an early metal's d and 0.7 for a metal's p."}, "notes": ["Our DFT code projects the states on free atoms' orbitals, made orthogonal by Löwdin's method, and our own script averages over energy, so counts and shares are approximate.", "A shell's centre is the mean energy of the middle 80% of its filled states, over all its element's atoms, and its marks are the means around their 10% and 90% points. Its count includes its share of the bonds, so a formally empty shell has one too.", "Energies are from the Fermi level, and states are counted down to −12 eV, or −17 for Ga 4s and Ga 4p. A shell may have gaps between its marks, so its centre is a mean and needn't be a level. Weight in a distant band can pull a mark far out, and the centre too.", "Densities of states are of both spins, and are converged to about 5%, except beside narrow peaks and in dips. Those at the Fermi level are averaged over about 0.1 eV, so beside a steep edge they take in its tail.", "The rest of the states lies in shells that aren't named, such as most elements' outer s, or in no orbital, as between the atoms. Most metals' empty p shells aren't projected on, so their neighbours' counts and shares take in part of that weight."], "values": {"filled_shells": {"Ag 4d": {"electrons_per_atom": 9.8, "centre_eV": -5.61, "lower_mark_eV": -6.6, "upper_mark_eV": -4.5}, "Ga 4s": {"electrons_per_atom": 1.3, "centre_eV": -6.5, "lower_mark_eV": -9.1, "upper_mark_eV": -1.8}, "Ga 4p": {"electrons_per_atom": 2.5, "centre_eV": -3.21, "lower_mark_eV": -7.3, "upper_mark_eV": -0.6}}, "states_at_the_fermi_level_per_eV_per_atom": 0.22, "mean_states_per_eV_per_atom_in_ranges_from_the_fermi_level": {"−1.5 to 0 eV": 0.31, "−0.3 to 0 eV": 0.24, "0 to 0.3 eV": 0.23, "0 to 1.5 eV": 0.26}, "shares_at_the_fermi_level_percent": {"Ga 4p": 64, "Ga 4s": 9, "Ag 4d": 9, "the rest": 18}, "states_at_the_fermi_level_per_eV_per_atom_of_its_element": {"Ag 4d": 0.046, "Ga 4s": 0.047, "Ga 4p": 0.33}}, "structure": {"cell": {"a": 7.677, "c": 15.669}, "sites": [["Mg", "6c", 0, 0, 0.1743], ["Ag", "18f", 0.004, 0.3145, 0.5484], ["Ga", "18f", 0.0003, 0.6706, 0.9555]], "relaxed_in": "r²SCAN", "starting_structure": "a calculated one from the Alexandria database"}, "ground_state": {"method": "r²SCAN", "program": "our DFT code", "energy_above_hull_meV_per_atom": 51, "magnetic_order": "none"}, "notes_on_the_results": {"notes": ["Within 1.5 eV of the Fermi level the density of states, per eV and atom and averaged over about 0.1 eV, is highest (0.40) at −1.15 eV. Within 1.5 eV of the Fermi level it is lowest (0.19) at +0.55 eV."]}, "run_times": {"this_property": ["Our DFT code, r²SCAN single point with density of states (14 atoms, 6×6×6 k-mesh, 11×11×11 k-mesh for the density of states): 65 s on 16 vCPUs (Intel Xeon)."]}}